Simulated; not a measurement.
{"formula": "AuNbS2", "space_group": "P-6m2", "property": "relaxed structure and formation energy", "method": {"name": "r²SCAN", "program": "dft", "known_error": "On compounds other than oxides and halides in our tests, it missed measured formation enthalpies by 0.06 eV per atom and volumes by 1.6% on average. Its competing phases and elements may have used one too. Put on one zero, their energies agreed within 0.13 meV per atom in nine of ten, but about one magnetic run in fifty ended in another state."}, "notes": ["A learned potential took the relaxation's first steps, and DFT finished it. No distortion of lower symmetry was looked for, except any that an order of spins or orbitals brings, so the crystal may be unstable against one.", "The values with spin–orbit coupling rest on a further run, with no atom moved. All the others leave it out.", "The hull is built from a list of measured and predicted phases of these elements, in the same method. Most of those were relaxed by a learned potential and then loosely by DFT, which in a few left the potential's cell as it was.", "In our tests the cohesive energies of 22 transition metals missed by 0.4 eV per atom on average, and a compound carries its elements' errors in proportion.", "The formation energy is relative to fcc Au, bcc Nb and orthorhombic S₈."], "caution": "Some of these results are doubtful; see the notes after them.", "structure": {"cell": {"a": 3.351, "c": 7.725}, "sites": [["Au", "1a", 0, 0, 0], ["Nb", "1d", "1/3", "2/3", 0.5], ["S", "2g", 0, 0, 0.3006]], "relaxed_in": "r²SCAN", "before_relaxation": {"source": "a calculated one, made by putting other elements into a structure from the Materials Project or the Crystallography Open Database and relaxing it with the learned potential PET-OMat", "space_group": "P-6m2", "cell": {"a": 3.372, "c": 7.788}, "sites": [["Au", "1a", 0, 0, 0], ["Nb", "1d", "1/3", "2/3", 0.5], ["S", "2g", 0, 0, 0.3014]]}}, "values": {"formation_energy_eV_per_atom": -0.951, "energy_above_hull_meV_per_atom": 0, "cohesive_energy_eV_per_atom": 4.89, "band_gap_eV": 0.0, "states_at_fermi_level_per_eV_per_atom": 0.05, "unenhanced_sommerfeld_coefficient_mJ_per_K2_per_mol_of_atoms": 0.12, "density_g_per_cm3": 7.82, "volume_Å3_per_atom": 18.79, "magnetic_order": "none", "formation_energy_with_spin_orbit_eV_per_atom": -0.942, "band_gap_with_spin_orbit_eV": 0.0, "states_at_fermi_level_with_spin_orbit_per_eV_per_atom": 0.05, "dimensions_of_bonding": 3, "is_polar": false, "nearest_neighbours_Å": {"Au–S": 2.32, "Nb–S": 2.47}, "neighbours": {"Au": "2 S at 2.32 Å (180° apart)", "Nb": "6 S at 2.47 Å and 6 Nb at 3.35 Å [NbS₆ trigonal prism]", "S": "1 Au at 2.32 Å and 3 Nb at 2.47 Å"}, "shortest_distances_of_other_pairs_Å": {"Au–Au": 3.35}, "lowest_mixture_of_other_formulas": [{"formula": "NbS2", "space_group": "R3m", "share_of_atoms": 0.75, "formation_energy_eV_per_atom": -1.213, "structure_is_from": "the Materials Project"}, {"formula": "Au", "share_of_atoms": 0.25}], "energy_above_that_mixture_meV_per_atom": -41}, "notes_on_the_results": {"notes": ["The states at the Fermi level are averaged over about 0.1 eV. Its bands overlap so little that this average may be what gives it most of them, so they and the Sommerfeld coefficient are only rough.", "Through its 6 S, Nb shares edges with 6 Nb. That count leaves out Au.", "Another structure of this formula, one built by analogy in space group P6_3/mmc, lies 4 meV per atom below the crystal, which counts as a tie, and has nearly the same volume.", "No lower state came from starting with parallel spins.", "It has no gap, as the valence and conduction bands overlap, by at least 0.11 eV.", "With spin–orbit coupling it has no gap, as the valence and conduction bands overlap by at least 0.18 eV. Without it there is none, as they overlap by at least 0.11 eV. The two overlaps come from different k-points, so a change in them needn't all be the coupling's.", "Its bands, in r²SCAN, touch or overlap only slightly, and that functional can close a real gap."]}, "run_times": {"relaxation_and_ground_state": ["r²SCAN single point, 4 runs (4 atoms): from 6 s (147 k-points, spin-polarised) to 8 s (605 k-points, spin-polarised, light settings) on 4 vCPUs (AMD EPYC), summing to 29 s.", "r²SCAN relaxation, 2 runs (4 atoms): 9 s (324 k-points, 5 steps) and 9 s (605 k-points, 3 steps) on 4 vCPUs (AMD EPYC).", "r²SCAN relaxation (4 atoms, 3,600 k-points, 4 steps): 11 s on 16 vCPUs (AMD EPYC).", "r²SCAN single point with band energies, 4 runs (4 atoms, 720 k-points): from 8 s (bands at 17 k-points) to 18 s (bands at 652 k-points) on 4 vCPUs (AMD EPYC), summing to 47 s.", "r²SCAN single point with density of states (4 atoms, 2,312 k-points): 17 s on 4 vCPUs (AMD EPYC).", "r²SCAN+SOC single point with density of states (4 atoms, 2,312 k-points): 18 s on 16 vCPUs (AMD EPYC).", "r²SCAN+SOC single point with band energies (4 atoms, 2,312 k-points, bands at 11 k-points): 13 s on 16 vCPUs (AMD EPYC).", "Together these used 19 vCPU-minutes."]}}